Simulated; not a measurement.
{"title": "A matched pair for the selective deposition of Ru: Ru(EtCp)₂, with PhCOOH as the inhibitor, on Ru(0001) and on Si₃N₄", "precursor": "Ru(EtCp)₂ [bis(ethylcyclopentadienyl)ruthenium]", "inhibitor": "PhCOOH [benzoic acid]", "series": ["Selective deposition: Ru(EtCp)₂ [bis(ethylcyclopentadienyl)ruthenium], after each inhibitor, on two surfaces. The first is bare Ru(0001), and the second is amorphous Si₃N₄ with 4.3 NH₂ and 4.3 NH per nm²"], "method": "Plane-wave PAW DFT, on periodic slabs. Learned potentials quenched any glass and proposed the poses and paths, and r²SCAN+rVV10 refined the lowest, so it gives the structures, bond lengths and charges. The other functionals' energies are single points on those structures, with hybrids only where the slab has a gap. A lower pose or path may exist, and only a few sorts of first reaction were searched. On a layer those were up to three sorts at what is left of the surface, and one attack on the inhibitor.", "known_errors": "Such calculations failed our test of whether they predict a measured selectivity. A kinetic rule, which we fixed beforehand, turned their energies into a call of growth on one surface, on the other, or with no selectivity. It was right for 22 of 50 published cases (44%), where always saying “no selectivity” is right for 25. Of the 25 selective cases it got 6 and had 3 backwards, and it called 9 of the other 25 selective. Where all the functionals agreed it was right for 19 of 38. On 24 further cases it got 11, as does that same guess. This tests the slabs, the energies and that rule together, and says nothing of any one energy's accuracy. The simpler comparisons of rates that are given here weren't tested themselves, and neither they nor the methods' agreement should be read as a forecast of whether or where a film grows. Each surface is one small, ideal patch, which is taken to stay as it is. A rate is that of the most reactive site that was found, however scarce, so a face with few such sites can seem as reactive as one with many. Steps, grain boundaries, dirt, later reactions, the precursor's decomposition in the gas and the growth of nuclei are left out, so a ratio of first steps' rates isn't a film's selectivity. This method's transition states missed our check against measurements: r²SCAN+rVV10 put 18 of 19, mostly of small molecules on silicon and metals, lower against the gas than experiments do, and was off by 0.38 eV on average (76% of their mean size, or 3.7 decades in a rate at 250 °C), and rev-vdW-DF2 by 0.30 eV (59%). A second check judged r²SCAN+rVV10's mean errors by pass marks that we fixed beforehand. Its measurements are mostly of small molecules, and its desorptions mostly of weakly bound ones, near 200 K. The 55 free-energy barriers to desorption from metals were 22% off, mostly too high, which passes, but is no better than guessing one value for all (rev-vdW-DF2 was 30% off, mostly too low, and misses). Without Au and Ag r²SCAN+rVV10's error is 32%, which would miss. The 31 on bare oxides and graphite were 18% off, which passes (rev-vdW-DF2 was 29% off, and misses). The 20 prefactors of desorption were 1.5 decades off, mostly too high, which only just passes, but is no better than guessing one value for all. The 16 free-energy barriers to a first reaction on metals were 26% off, mostly too low, which misses (rev-vdW-DF2 was 26% off, mostly too low, and misses). The 14 free-energy barriers to a layer's decomposition on metals were 51% off, mostly too high, which misses, and is no better than guessing one value for all (rev-vdW-DF2 was 50% off, and misses). The worst was four times too high, in a perfect layer that left its fragments no free site, and 3 more layers gave no value. The 10 chances that a precursor reacts at a collision were 4.2 decades off, too high in 8, which misses, and is no better than guessing one value for all (rev-vdW-DF2 was 4.0 decades off, too high in 8, and misses). About half of those references are our estimates from the dose that saturates a face, whereas the calculation is for its best site. The 12 chances that H₂ or CH₄ reacts at a collision with a metal were 1.6 decades off, too high in 12, which passes (rev-vdW-DF2 was 1.0 decades off, too high in 10, and passes). The 43 full layers' densities were 27% off, which misses. On metals the outcome was right for 42 of 43 molecules that react on heating, and 18 of 27 that leave whole, which misses. Another 5 of its slowest cases hadn't ended. No rate was checked for a precursor of Mo, Ru or Hf, on a native oxide, or for any precursor on a layer. The Si₃N₄ slab isn't in its lowest form. The values here count from the slab as it was prepared, unless they say otherwise.", "definitions": "Energies are electronic ones, in eV, with no zero-point term. A binding energy, a top and a reaction energy count from the surface and the molecule apart, and are negative where they lie lower. A reaction's top is its highest saddle, or what stands in for one, and its products may lie higher still. Its barrier is that top above the whole molecule's bound state, as it's given. No barrier was searched between that state and the gas or a path's start, so the desorption barrier is taken as the binding's size. A reaction's values are those of the site where its path was followed, and its product may lie lower at another. A table of the fastest reaction's rates takes each method's own fastest at each temperature. But on a layer each reaction's way in from the gas was followed too, and gives the top where it's the harder step. A layer's loss counts from the intact layer, with any co-reactant apart. It's that of one of the better-held molecules, so a weaker one may go sooner, and the last ones later. A method that has no value for it is given r²SCAN+rVV10's in the fates. Those and the uptakes are a freshly dosed layer's, before any co-reactant. A star marks what is bound to the surface, and ·H a molecule or ligand that has taken up a hydrogen.", "rates": {"about": "Rates are by transition-state theory, from each named method's energies on r²SCAN+rVV10's structures, with a value for each temperature. The spread is the range of the methods' logarithms. rev-vdW-DF2 and optB88-vdW are close kin, so their agreement shows little. Gases are ideal, with their translation, rigid rotation, symmetry number and spin. Calculated vibrations are r²SCAN+rVV10's harmonic ones, of the whole molecule and of the surface's light atoms that it engages. A small imaginary one counts as real, and any under 50 cm⁻¹ is raised to that. Estimated vibrations come from a rule of ours, which turns a gas's rigid motions into soft vibrations and is fitted to calculated ones, so their prefactors are only typical ones. On 919 calculated states, most of them outside that fit, it misses the free energy's thermal part by 12% on average (about 13-fold in a rate at 280 °C), and by far more with bulky ligands, so it's shifted to match a like calculated state where there is one. For a bulky precursor that is bonded or reacting on an insulator's layer, that shift instead comes from fits of ours to how tightly its structure is held, made on about 4,000 calculated states. With each face left out in turn, they miss those states' thermal part by 5% on average (about threefold in a rate at 250 °C). They're less sure in the most crowded states, and at a top that is no saddle. On a conductor's layer the same fits are used, and are less sure, since they were made on insulators. They're corrected there by half of their mean miss on the clean face, for that precursor or else for others. Every site is taken to cover 0.2 nm², to match the calculated one, to ignore its neighbours and to trap each molecule that strikes it while it's empty. Desorption follows from that by detailed balance. “At once” marks a constant over kT/h, about 10¹³ s⁻¹, where this theory fails and no spread is given. A reaction's rate is how fast an unreacted site is converted for good, if that were its only reaction. A product can fall back until its by-product leaves, or until a further step uses it up, which is assumed to take a second. Only the time that a site spends unreacted is counted, so a rate can exceed that step's. A reaction with no barrier, whose product lies below the bound molecule, is taken straight from the gas, with no wait as that molecule, so its rate is an upper limit. A layer's group that leaves as a molecule counts as lost only once it's in the gas. An H atom that splits off an arriving molecule on a metal is assumed not to return. The rate includes the wait for a molecule, so it can't exceed the collisions, and methods that all reach that limit may still differ on the barrier. Tunnelling, other conformers and a weakly bound molecule's free gliding are left out, so the spread isn't the whole error. These are single steps on an ideal face, and not rates of growth.", "celsius": [150, 250, 350], "pressures_Pa": {"precursor": 10, "inhibitor": 100}}, "surfaces": {"Ru(0001)": {"is": "bare Ru(0001)", "work_function_eV": {"r²SCAN+rVV10": 5.15}}, "Si₃N₄": {"is": "amorphous Si₃N₄ with 4.3 NH₂ and 4.3 NH per nm²", "note": "This is one patch of 1.2 nm² of one glass, whose sites differ from each other and from other patches'. Its top has tetrahedra that share an edge, which may be unusually reactive.", "slab's_band_edges_from_the_vacuum_eV": {"r²SCAN+rVV10": {"highest_filled": -4.53, "lowest_empty": -0.76}, "HSE06-D3(BJ)": {"highest_filled": -5.15, "lowest_empty": -0.75}}}}, "precursor_on_the_clean_surfaces": {"Ru(0001)": {"cell": "1.01 nm², 64 atoms before the gas, 3×3 k-points and 510 eV", "doubts": ["Some of these results are doubtful; see the notes after them."], "whole_molecule": {"held_by": "3 bonds between its Ru and the face's Ru and 5 bonds between its C and the face's Ru", "shortest_distances_Å": {"its Ru to the face's Ru": 2.56, "its C to the face's Ru": 2.14}, "its_most_stretched_bond": "Ru–C, by 114%", "bader_charge_of_the_bound_molecule_e": -0.38, "binding_energy_eV": {"r²SCAN+rVV10": -3.15, "rev-vdW-DF2": -2.7, "optB88-vdW": -2.62, "spread": "0.53 eV (17%)"}, "vibrations": "calculated", "desorption": {"log10_prefactor_per_second_at_250_C": 18.1, "log10_rate_constant_per_second": {"r²SCAN+rVV10": [-20.3, -13.0, -8.0], "rev-vdW-DF2": [-15.0, -8.6, -4.3], "optB88-vdW": [-14.0, -7.9, -3.7], "spread": [6.3, 5.1, 4.3]}}}, "fastest_reaction_by_r²SCAN+rVV10_at_250_C": {"equation": "Ru(EtCp)₂ → C₁₄H₁₇Ru* + H*, by C–H scission", "doubts": ["Its top is the highest structure on the lowest way through all that DFT's search calculated, and may be no true saddle.", "Some of these results are doubtful; see the notes after them."], "sort": "scission of one of its C–H bonds", "lengths_at_its_top_Å": {"C–H, parting": 1.44}, "bader_charge_of_the_gas's_atoms_at_its_end_e": -0.59, "reaction_energy_eV": {"r²SCAN+rVV10": -3.94, "rev-vdW-DF2": -3.44, "optB88-vdW": -3.31, "spread": "0.63 eV (16%)"}, "vibrations": "calculated", "log10_prefactor_per_second_at_250_C": 13.0, "notes_on_the_results": {"doubts": ["An approximate top stands in for its transition state, so its rate is rough.", "On its path the molecule comes near its periodic image, so the values include that contact."]}}, "other_reactions": [{"equation": "Ru(EtCp)₂ → Ru(EtCp)* + EtCp*", "no_result": "DFT followed it, but its top, its product or its rate was unsound, so its values are left out. As calculated it wasn't clearly faster than those that are given, though it might be."}], "notes_on_the_results": {"doubts": ["The bound molecule comes within 2.3 Å of its periodic image, so its energy includes that contact.", "The bound molecule has a bond far longer than in the gas (Ru–C, by 114%), so it's only loosely called whole. Its binding, and the barriers that count from it, are those of a molecule that has already opened or partly come apart."]}}, "Si₃N₄": {"cell": "1.16 nm², 105 atoms before the gas, 1×1 k-points and 510 eV", "doubts": ["Some of these results are doubtful; see the notes after them."], "whole_molecule": {"held_by": "no bond or hydrogen bond, going by distances", "shortest_distances_Å": {"its H to the face's Si": 2.65}, "bader_charge_of_the_bound_molecule_e": -0.01, "binding_energy_eV": {"r²SCAN+rVV10": -0.91, "rev-vdW-DF2": -0.8, "optB88-vdW": -1.08, "HSE06-D3(BJ)": -1.05, "ωB97M-V": -1.04, "spread": "0.28 eV (31%)"}, "vibrations": "calculated", "desorption": {"log10_prefactor_per_second_at_250_C": 17.6, "log10_rate_constant_per_second": {"r²SCAN+rVV10": [8.0, 9.8, 11.0], "rev-vdW-DF2": [9.3, 10.9, 12.0], "optB88-vdW": [6.0, 8.2, 9.7], "HSE06-D3(BJ)": [6.3, 8.5, 9.9], "ωB97M-V": [6.5, 8.6, 10.0], "spread": [3.3, 2.7, 2.3]}}}, "fastest_reaction_by_r²SCAN+rVV10_at_250_C": {"equation": "N–H* + Ru(EtCp)₂ → N–Ru(EtCp)* + EtCpH", "doubts": ["Some of these results are doubtful; see the notes after them."], "sort": "exchange of its EtCp with the face's N–H", "lengths_at_its_top_Å": {"N–H, parting": 1.43, "H–C, forming": 1.29, "Ru–N, forming": 2.11}, "reaction_energy_with_the_by_product_in_the_gas_eV": {"r²SCAN+rVV10": 1.74, "rev-vdW-DF2": 1.67, "optB88-vdW": 1.47, "HSE06-D3(BJ)": 1.69, "ωB97M-V": 1.82, "spread": "0.35 eV (20%)"}, "desorption_barrier_of_the_by_product_eV": {"r²SCAN+rVV10": 0.66, "rev-vdW-DF2": 0.56, "optB88-vdW": 0.74, "HSE06-D3(BJ)": 0.54, "ωB97M-V": 0.48, "spread": "0.26 eV (39%)"}, "vibrations": "calculated", "log10_prefactor_per_second_at_250_C": 12.3, "notes_on_the_results": {"doubts": ["A stretch of its way has no located saddle, and a higher one may lie there.", "A path with a saddle 0.18 eV lower was passed over, for its poorer product or its other stages."]}}, "notes_on_the_results": {"doubts": ["The bound molecule comes within 2.7 Å of its periodic image, so its energy includes that contact."]}}}, "inhibitor_on_the_clean_surfaces": {"Ru(0001)": {"cell": "1.01 nm², 64 atoms before the gas, 3×3 k-points and 540 eV", "whole_molecule": {"held_by": "4 bonds between its C and the face's Ru and 2 bonds between its O and the face's Ru", "shortest_distances_Å": {"its C to the face's Ru": 2.13, "its O to the face's Ru": 2.21}, "its_most_stretched_bond": "C–C, by 4%", "bader_charge_of_the_bound_molecule_e": -0.77, "binding_energy_eV": {"r²SCAN+rVV10": -3.45, "rev-vdW-DF2": -2.87, "optB88-vdW": -2.57, "spread": "0.88 eV (26%)"}, "vibrations": "calculated", "desorption": {"log10_prefactor_per_second_at_250_C": 19.4, "log10_rate_constant_per_second": {"r²SCAN+rVV10": [-22.2, -14.2, -8.8], "rev-vdW-DF2": [-15.2, -8.6, -4.1], "optB88-vdW": [-11.7, -5.7, -1.7], "spread": [10.5, 8.5, 7.1]}}}, "fastest_reaction_by_r²SCAN+rVV10_at_250_C": {"equation": "PhCOOH → C₇H₅O₂* + H*, by O–H scission", "sort": "scission of its O–H bond", "lengths_at_its_top_Å": {"O–H, parting": 1.31}, "bader_charge_of_the_gas's_atoms_at_its_end_e": -1.43, "vibrations": "calculated", "log10_prefactor_per_second_at_250_C": 12.9}, "other_reactions": [{"equation": "PhCOOH → C₇H₅O₂* + H*, by C–H scission"}]}, "Si₃N₄": {"cell": "1.16 nm², 105 atoms before the gas, 1×1 k-points and 540 eV", "whole_molecule": {"held_by": "1 hydrogen bond between its H and the face's N and 2 hydrogen bonds between its O and the face's H", "shortest_distances_Å": {"its H to the face's N": 1.52, "its O to the face's H": 1.91}, "its_most_stretched_bond": "O–H, by 11%", "bader_charge_of_the_bound_molecule_e": -0.1, "binding_energy_eV": {"r²SCAN+rVV10": -1.18, "rev-vdW-DF2": -1.09, "optB88-vdW": -1.27, "HSE06-D3(BJ)": -1.24, "ωB97M-V": -1.13, "spread": "0.18 eV (15%)"}, "vibrations": "calculated", "desorption": {"log10_prefactor_per_second_at_250_C": 18.3, "log10_rate_constant_per_second": {"r²SCAN+rVV10": [4.8, 7.4, 9.1], "rev-vdW-DF2": [5.8, 8.2, 9.8], "optB88-vdW": [3.7, 6.5, 8.4], "HSE06-D3(BJ)": [4.1, 6.8, 8.7], "ωB97M-V": [5.3, 7.8, 9.5], "spread": [2.1, 1.7, 1.4]}}}, "fastest_reaction_by_r²SCAN+rVV10_at_250_C": {"equation": "NH₂* + PhCOOH → C₇H₅O₂* + NH₃", "sort": "condensation of its O–H with the face's N–H group", "lengths_at_its_top_Å": {"O–H, parting": 2.55, "H–N, forming": 1.01, "Si–O, forming": 1.71}, "desorption_barrier_of_the_by_product_eV": {"r²SCAN+rVV10": 0.59, "rev-vdW-DF2": 0.54, "optB88-vdW": 0.57, "HSE06-D3(BJ)": 0.58, "ωB97M-V": 0.54, "spread": "0.05 eV (8%)"}, "vibrations": "calculated", "log10_prefactor_per_second_at_250_C": 12.8}, "other_reactions": [{"equation": "PhCOOH → C₇H₅O₂* + H*", "notes_on_the_results": {"doubts": ["No barrier was found.", "At 250 °C its product mostly falls back."]}}, {"equation": "PhCOOH → C₇H₅O₂* + H*, by O–H scission, opening one of the face's Si–N bonds", "doubts": ["Some of these results are doubtful; see the notes after them."], "notes_on_the_results": {"doubts": ["At 250 °C its product mostly falls back.", "One of its bonds parts where no saddle was located, so its saddle is that of another stage."]}}]}}, "inhibitor_layers": {"Ru(0001)": {"form": "a layer of C₇H₅O₂ from PhCOOH, held by C–Ru and O–Ru bonds (PhCOOH → C₇H₅O₂* + ½ H₂)", "molecules_in_the_cell": 3, "molecules_per_nm2": 1.9, "height_Å": 2.7, "bonds_to_the_face": {"O–Ru": {"for_each_molecule": 2.0, "mean_Å": 2.11}, "C–Ru": {"for_each_molecule": 6.0, "mean_Å": 2.33}}, "share_of_the_face_hidden_from_above": 0.85, "widest_opening_from_above_Å": 2.0, "widest_opening_with_one_missing_Å": 7.0, "energy_of_adding_the_first_eV": {"r²SCAN+rVV10": -3.62, "rev-vdW-DF2": -3.08, "optB88-vdW": -2.83, "spread": "0.79 eV (22%)"}}, "Si₃N₄": {"form": "a layer of C₇H₅O₂ from PhCOOH, held by O–Si bonds, in place of some of the face's NH₂ (PhCOOH + NH₂* → C₇H₅O₂* + NH₃)", "molecules_in_the_cell": 5, "molecules_per_nm2": 4.3, "height_Å": 5.5, "bonds_to_the_face": {"O–Si": {"for_each_molecule": 1.0, "mean_Å": 1.67}}, "hydrogen_bonds": {"the face's N–H to its O": {"for_each_molecule": 0.4, "mean_Å": 2.0}}, "share_of_the_face_hidden_from_above": 0.97, "widest_opening_from_above_Å": 0.7, "widest_opening_with_one_missing_Å": 2.5, "face's_protons_left_in_the_cell": {"N–H": 5}, "energy_of_adding_the_first_eV": {"r²SCAN+rVV10": -0.93, "rev-vdW-DF2": -0.85, "optB88-vdW": -1.02, "HSE06-D3(BJ)": -0.96, "ωB97M-V": -1.01, "spread": "0.17 eV (18%)"}, "loss_by_heat": {"equation": "C₇H₅O₂* + H* → PhCOOH", "doubts": ["Some of these results are doubtful; see the notes after them."], "note": "In r²SCAN+rVV10 its top is crossed far faster than this, and the rate is set by the escape of what leaves.", "reaction_energy_with_the_by_product_adsorbed_eV": {"r²SCAN+rVV10": 2.47, "rev-vdW-DF2": 2.2, "optB88-vdW": 2.27, "HSE06-D3(BJ)": 2.46, "ωB97M-V": 2.61, "spread": "0.41 eV (17%)"}, "reaction_energy_with_the_by_product_in_the_gas_eV": {"r²SCAN+rVV10": 3.58, "rev-vdW-DF2": 3.15, "optB88-vdW": 3.58, "HSE06-D3(BJ)": 3.49, "ωB97M-V": 3.85, "spread": "0.70 eV (20%)"}, "vibrations": "calculated", "log10_rate_per_molecule_per_second": {"r²SCAN+rVV10": [-22.4, -14.4, -9.1], "rev-vdW-DF2": [-17.3, -10.3, -5.6], "optB88-vdW": [-22.5, -14.5, -9.1], "HSE06-D3(BJ)": [-21.4, -13.6, -8.4], "ωB97M-V": [-25.6, -17.1, -11.3], "spread": [8.3, 6.8, 5.7]}, "notes_on_the_results": {"doubts": ["Its saddle is very loose, or another motion's.", "The layer is crowded, in that its weakest molecule gains 0.3 eV less than a lone one in r²SCAN+rVV10. Any one molecule's loss can relieve that, so a fast loss may only thin the layer."]}}}}, "precursor_on_a_full_layer": {"Ru(0001)": {"cell": "1.57 nm², with 142 atoms in the slab and its layer, 2×2 k-points and a cutoff of 540 eV", "not_searched": ["The clean face's reaction Ru(EtCp)₂ → Ru(EtCp)* + EtCp* wasn't searched here."], "whole_molecule": {"held_by": "no bond or hydrogen bond, going by distances", "shortest_distances_Å": {"its H to an inhibitor's O": 2.28}, "height_of_its_Ru_above_the_undisturbed_layer's_highest_heavy_atom_Å": 4.1, "bader_charge_of_the_bound_molecule_e": 0.02, "binding_energy_eV": {"r²SCAN+rVV10": -0.96, "rev-vdW-DF2": -0.84, "optB88-vdW": -1.12, "spread": "0.28 eV (29%)"}, "vibrations": "estimated", "desorption": {"log10_prefactor_per_second_at_250_C": 18.2, "log10_rate_constant_per_second": {"r²SCAN+rVV10": [8.1, 10.1, 11.4], "rev-vdW-DF2": [9.6, 11.3, 12.4], "optB88-vdW": [6.2, 8.5, 10.1], "spread": [3.4, 2.8, 2.3]}}}, "fastest_reaction_by_r²SCAN+rVV10_at_250_C": {"equation": "Ru(EtCp)₂ → C₁₄H₁₇Ru* + H*, by C–H scission", "doubts": ["Some of these results are doubtful; see the notes after them."], "sort": "scission of one of its C–H bonds", "lengths_at_its_top_Å": {"C–H, parting": 1.61}, "reaction_energy_eV": {"r²SCAN+rVV10": 0.55, "rev-vdW-DF2": 0.74, "optB88-vdW": 0.51, "spread": "0.23 eV (42%)"}, "vibrations": "estimated", "log10_prefactor_per_second_at_250_C": 12.5, "notes_on_the_results": {"doubts": ["By r²SCAN+rVV10 at 250 °C its H could return within a second, so its rate holds only if that H is carried off.", "The search moved inhibitors by up to 2.0 Å across the face, and the energies include that. No barrier to those moves was calculated, so the layer may block more than this shows."]}}}, "Si₃N₄": {"cell": "1.16 nm², with 160 atoms in the slab and its layer, 1×1 k-points and a cutoff of 540 eV", "whole_molecule": {"held_by": "no bond or hydrogen bond, going by distances", "shortest_distances_Å": {"its Ru to an inhibitor's H": 3.05}, "height_of_its_Ru_above_the_undisturbed_layer's_highest_heavy_atom_Å": 2.6, "bader_charge_of_the_bound_molecule_e": 0.02, "binding_energy_eV": {"r²SCAN+rVV10": -0.7, "rev-vdW-DF2": -0.64, "optB88-vdW": -0.92, "HSE06-D3(BJ)": -0.75, "spread": "0.28 eV (40%)"}, "vibrations": "estimated", "desorption": {"log10_prefactor_per_second_at_250_C": 18.2, "log10_rate_constant_per_second": {"r²SCAN+rVV10": [11.2, 12.6, "at once"], "rev-vdW-DF2": [12.0, "at once", "at once"], "optB88-vdW": [8.6, 10.4, 11.7], "HSE06-D3(BJ)": [10.6, 12.1, 13.1], "spread": [3.4, null, null]}}}}}, "precursor_on_a_layer_with_one_molecule_missing": {"Ru(0001)": {"cell": "1.57 nm², with 128 atoms in the slab and its layer, 2×2 k-points and a cutoff of 540 eV", "doubts": ["Some of these results are doubtful; see the notes after them."], "not_searched": ["No further reaction was searched, since in the learned potential the precursor reacts freely with the face itself."], "whole_molecule": {"held_by": "bonding of its Ru to the face's Ru and bonding of its C to the face's Ru", "shortest_distances_Å": {"its C to the face's Ru": 2.12, "its Ru to the face's Ru": 2.56}, "height_of_its_Ru_above_the_undisturbed_layer's_highest_heavy_atom_Å": 0.0, "bader_charge_of_the_bound_molecule_e": -0.25, "binding_energy_eV": {"r²SCAN+rVV10": -2.53, "rev-vdW-DF2": -2.13, "optB88-vdW": -2.17, "spread": "0.40 eV (16%)"}, "vibrations": "estimated", "desorption": {"log10_prefactor_per_second_at_250_C": 18.4, "log10_rate_constant_per_second": {"r²SCAN+rVV10": [-11.4, -5.7, -1.8], "rev-vdW-DF2": [-6.7, -1.8, 1.4], "optB88-vdW": [-7.1, -2.2, 1.1], "spread": [4.7, 3.9, 3.2]}}}, "fastest_reaction_by_r²SCAN+rVV10_at_250_C": {"equation": "Ru(EtCp)₂ → C₁₄H₁₇Ru* + H*, by C–H scission", "doubts": ["Its product was made from a whole precursor that had reached the metal, by moving one H atom, and no path to that form was searched.", "Some of these results are doubtful; see the notes after them."], "sort": "scission of one of its C–H bonds", "lengths_at_its_top_Å": {"C–H, parting": 1.43}, "reaction_energy_eV": {"r²SCAN+rVV10": -3.47, "rev-vdW-DF2": -3.02, "optB88-vdW": -3.03, "spread": "0.45 eV (13%)"}, "vibrations": "estimated", "log10_prefactor_per_second_at_250_C": 11.2, "notes_on_the_results": {"doubts": ["Its saddle wasn't followed down to the reactants and the products.", "The search moved inhibitors by up to 1.8 Å across the face, and the energies include that. No barrier to those moves was calculated, so the layer may block more than this shows."]}}, "notes_on_the_results": {"doubts": ["The search moved inhibitors by up to 1.8 Å across the face, and the energies include that. No barrier to those moves was calculated, so the layer may block more than this shows."]}}, "Si₃N₄": {"cell": "1.16 nm², with 149 atoms in the slab and its layer, 1×1 k-points and a cutoff of 540 eV", "whole_molecule": {"held_by": "no bond or hydrogen bond, going by distances", "shortest_distances_Å": {"its H to an inhibitor's H": 2.08}, "height_of_its_Ru_above_the_undisturbed_layer's_highest_heavy_atom_Å": 0.9, "bader_charge_of_the_bound_molecule_e": 0.02, "binding_energy_eV": {"r²SCAN+rVV10": -0.84, "rev-vdW-DF2": -0.71, "optB88-vdW": -1.05, "HSE06-D3(BJ)": -0.84, "ωB97M-V": -1.0, "spread": "0.34 eV (40%)"}, "vibrations": "estimated", "desorption": {"log10_prefactor_per_second_at_250_C": 18.2, "log10_rate_constant_per_second": {"r²SCAN+rVV10": [9.5, 11.2, 12.3], "rev-vdW-DF2": [11.1, 12.5, "at once"], "optB88-vdW": [7.0, 9.2, 10.6], "HSE06-D3(BJ)": [9.6, 11.3, 12.4], "ωB97M-V": [7.6, 9.7, 11.0], "spread": [4.1, 3.3, null]}}}}}, "comparison": {"about": "These are calculated steps on ideal slabs, and no forecast of whether or where a film grows, even where the methods agree. A rule that we built on such steps called 22 of 50 published cases of selective deposition rightly (44%), where always saying “no selectivity” gets 25. What follows comes from the same states as the rates above. The precursor's uptake is how often an empty site gains it for at least a second. Where the bound molecule stays that long, every collision is assumed to count, less any that a calculated saddle before that state turns back. Otherwise it's the collisions times the chance of its likeliest reaction that leaves its central atom there. It has a range where a product can fall back or carry that atom off, or where the whole molecule, if it ignored its neighbours, would fill most sites but leaves within a second, as the further step that uses that state up takes a second or no time. Where r²SCAN+rVV10 has a by-product leave within that second, its calculated exit is the further step, and gives no range. By our own criterion the inhibitor stays where a lone molecule takes the layer's form within 100 s at 100 Pa, and then can't return to the gas within a second. A form that loses an H to a metal, or an acidic one to a bare metallic nitride's N or a metal's adsorbed O (whose hop to the metal is assumed), stays instead unless it's over 0.2 eV uphill in free energy, with that H adsorbed or gone as H₂ at 0.1 Pa, and always where we lack the H's energy. The layer is then taken to be complete, unless heat removes one of its molecules, or takes one over the top of a scission on a metal (other than a β hydrogen's), within a second, which may only thin it, and the precursor then has no rate. Nor has it where a form that wouldn't last crosses such a top, or loses one of two fragments other than H, sooner than it returns to the gas. Otherwise, where no form stays the surface is taken to be clean, though a few molecules may still break there, and where only another form does, whose layer wasn't calculated, the precursor has no rate. A layer is full by our own cut-off on what a further molecule gains, and a missing molecule's site is as it was before the inhibitor came. Further bonds, cross-links and reactions of a molecule's leftover ligands are left out, and only a few sorts of loss were searched. A form that has given off a by-product is assumed not to return, though on a hydroxylated oxide it might, by taking a neighbouring OH's proton.", "the_inhibitor's_fate": {"Ru(0001)": {"note": "These leave out its decomposition, which has no calculated rate.", "r²SCAN+rVV10": ["stays unless it decomposes", "stays unless it decomposes", "stays unless it decomposes"], "rev-vdW-DF2": ["stays unless it decomposes", "stays unless it decomposes", "stays unless it decomposes"], "optB88-vdW": ["stays unless it decomposes", "stays unless it decomposes", "stays unless it decomposes"]}, "Si₃N₄": {"r²SCAN+rVV10": ["stays", "stays", "stays"], "rev-vdW-DF2": ["stays", "stays", "stays"], "optB88-vdW": ["stays", "stays", "stays"], "HSE06-D3(BJ)": ["stays", "stays", "stays"], "ωB97M-V": ["stays", "stays", "stays"]}}, "log10_of_the_precursor's_uptake_on_Ru(0001)_over_that_on_Si₃N₄": {"without the inhibitor": {"r²SCAN+rVV10": [24.2, 20.6, 18.1], "rev-vdW-DF2": [24.3, 20.7, 18.2], "optB88-vdW": [20.4, 17.5, 15.5], "spread": [3.9, 3.2, 2.7]}}, "at_250_C": {"the inhibitor": "By r²SCAN+rVV10, on Ru(0001) the inhibitor stays unless it decomposes, and on Si₃N₄ it stays. On Ru(0001) one more molecule would still lower the free energy, by about 0.5 eV, so a real layer may be denser, and may block better. On Ru(0001) no rate is given for the layer's loss by heat or H₂. On Si₃N₄ no rate is given for the layer's loss by H₂. The film's own surface is like Ru(0001), so in this model further doses of the inhibitor would fare on the film as they do there.", "without the inhibitor": "By r²SCAN+rVV10, on Ru(0001) the precursor binds by 3.2 eV and stays, and is assumed to be taken up at every collision, which is an upper limit, as any barrier on its way in is left out. On Ru(0001) its bound state already has a bond far longer than in the gas, and so is partly reacted. On Si₃N₄ the precursor is taken up by reacting (N–H* + Ru(EtCp)₂ → N–Ru(EtCp)* + EtCpH), at under 10^-10 s⁻¹. On Si₃N₄ part of that reaction's way has no calculated top, so the rate may be too high. On Si₃N₄ that reaction may have an easier way than the one that is given, so the rate may be too low. Its calculated uptake is at least tenfold faster on Ru(0001) by all 3 methods."}}, "run_times": {"about": "Measured hours of all the calculations that this pair draws on, most of which other records share. A card is a GPU.", "programs": ["dft", "dft", "PET-MAD-S 1.6.0", "dft-python", "simple-dftd3 1.7"], "r²SCAN+rVV10": {"core_hours": 1824.94, "card_hours": 0.31}, "rev-vdW-DF2": {"core_hours": 135.33}, "optB88-vdW": {"core_hours": 137.95}, "HSE06-D3(BJ)": {"core_hours": 58.95, "card_hours": 0.04}, "ωB97M-V": {"core_hours": 151.11, "card_hours": 0.07}, "searches, and other runs": {"core_hours": 584.17, "card_hours": 0.28}}}